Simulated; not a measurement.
{"formula": "Sr2TaO4", "space_group": "I4/mmm", "property": "magnetic ground state among collinear orders", "method": {"name": "r²SCAN", "program": "dft", "known_error": "On oxides and halides that come out as metals without a U in our tests, it told rightly whether a magnet has a net moment or is an antiferromagnet in 25 of 44, and gave moments to 32 of 38 that have no magnetic order. Its competing phases and elements may have used one too. Put on one zero, their energies agreed within 0.13 meV per atom in nine of ten, but about one magnetic run in fifty ended in another state."}, "notes": ["The moments are spins alone, and a site's is that within a sphere whose radius is about 0.4 of its atom's shortest bond.", "The values with spin–orbit coupling rest on a further run, with no atom moved and the spins started along c. All the others leave it out.", "Without a U, r²SCAN can turn an insulating oxide or halide with moments into a metal.", "r²SCAN can give a metal moments that are too large, or that the real one lacks, and can choose the wrong order."], "caution": "Some of these results are doubtful; see the notes after them.", "structure": {"cell": {"a": 4.005, "c": 12.707}, "sites": [["Sr", "4e", 0, 0, 0.3531], ["Ta", "2a", 0, 0, 0], ["O", "4c", 0, 0.5, 0], ["O", "4e", 0, 0, 0.1627]], "relaxed_in": "r²SCAN", "starting_structure": "a calculated one from the Alexandria database"}, "values": {"magnetic_order": "antiferromagnetic", "kind_of_order_is_decided_in_this_method": true, "net_moment_μB_per_formula_unit": 0.0, "site_moments_μB": {"Ta": [0.22, -0.22]}, "with_spin_orbit": {"sizes_of_spin_moments_μB": {"Ta": 0.19}}, "without_it_on_the_same_k_points": {"sizes_of_spin_moments_μB": {"Ta": 0.19}}, "list_of_orders": [{"order": "the ground state's order (spins opposed in none of the Ta–Ta pairs at 4.01 Å and all at 6.94 Å)", "energy_meV_per_magnetic_atom": -17.0}, {"order": "spins opposed in half of the Ta–Ta pairs at 4.01 Å and half at 6.94 Å", "energy_meV_per_magnetic_atom": -8.6}, {"order": "spins opposed in 1/4 of the Ta–Ta pairs at 4.01 Å and 3/4 at 6.94 Å", "energy_meV_per_magnetic_atom": -7.5}, {"order": "no moments", "energy_meV_per_magnetic_atom": 0}]}, "ground_state": {"method": "r²SCAN", "program": "dft", "energy_above_hull_meV_per_atom": 88}, "notes_on_the_results": {"notes": ["By their coarse meshes of k-points, the list's energies can be several meV off.", "Spins are parallel out to 5.66 Å, and opposed in all of the Ta–Ta pairs at 6.96 Å and in none at 8.01 Å. The spins form alternating (001) layers, 6.4 Å apart. The pairs that O bridges at over 140° are Ta–O–Ta at 4.01 Å (180°), all parallel.", "This is the lowest state found from six collinear starts. The list's distances and energies, per Ta, are from rougher runs with fewer k-points, on the structure relaxed from parallel spins. With the two compared states relaxed and with the full k-points, this state lies 16.0 meV per Ta below the state without moments."]}}